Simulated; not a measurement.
{"material": "amorphous Al₂Hf₂O₇ on InAs", "family": "amorphous insulators on silicon, germanium and other cubic channels", "design": {"channel": "InAs", "host": "Al", "guest": "Hf", "share": 0.5, "nitrogen": 0}, "what": "band alignment of amorphous Al₂Hf₂O₇ and InAs(001), as the mean of 10 stacks", "method": "A stack is periodic, with two abrupt interfaces on InAs(001), and has no native oxide, interlayer, hydrogen or fixed charge. Both of the channel's faces end in In. The insulator has just enough extra anions to take the electrons of the faces' cut bonds. The insulator was melted and quenched between the faces by the learned potential PET-MAD, with every mass set to 25 u, under restraints that keep the channel whole, its back bonds free of anions, the anions apart and the film unpolarised. Then r²SCAN relaxed it for up to about eight steps at one k-point, with the channel's inner planes held, and lined up the two sides by the potentials at their atoms. The insulator's edges are medians over 6 cells of the glass alone, which PET-MAD quenched and r²SCAN relaxed. They are from PBE0 with 1/ε∞ of exact exchange, in one snapshot of PET-MAD's zero-point and 300 K vibrations. The channel's edges are HSE06's at r²SCAN's lattice, with the valence edge raised as spin–orbit coupling raises r²SCAN's. The code is our DFT code, but for the channel's lattice and spin–orbit shift and the glass's ε∞, which are VASP's. The optical permittivity is from r²SCAN in VASP.", "check_against_measurements": {"summary": "This method failed its check, against internal photoemission from one group on 12 channels and photoemission from seven groups on silicon. Between channels, a change in the insulator's conduction edge over the channel's valence edge was 0.68 eV off (root mean square), where 0.5 was allowed and predicting no change gives 0.70. A change of insulator was 0.69 eV off for electrons, against 0.64, and 0.87 for holes, against 0.92. Without silica, both were about twice as far off as predicting no change. Against internal photoemission, the conduction edges of insulators other than silica lay 0.5 eV too low on silicon, on average, and 0.5 eV too high on germanium. Barriers for holes were 0.7 eV too high on average, and Al₂O₃'s and HfO₂'s on silicon 0.9 to 2.3 eV too high. Nine of the alloy channels weren't compared, SiGe among them. The channel's gap, which the barrier for electrons subtracts, is unchecked, as are the density, the permittivity and the bonds.", "properties": {}}, "caveats": ["The potential feels no long-range field, and it sets where the ions near the interface end up, and so the interface's dipole. Melting eight pairs again in r²SCAN moved their mean barriers by up to 0.7 eV, and the standard errors leave that out.", "A stack has a gap if r²SCAN gives it over 0.3 eV at its one k-point. The others are averaged in, and the mean is unsound if they are the majority.", "By our own rule, a cell is partly crystallised if its cations' strongest Bragg peak is over half a perfect crystal's. Glassy ones have 0.15 to 0.4 of it, and some lie between.", "The hybrid's gaps of these glasses can miss those of real films by about 2 eV either way. Silica's is 9.9 eV against a measured 8.9 (Afanas'ev and Stesmans, 2000)."], "against_photoemission": "This very pair wasn't compared. In the check's Al₂O₃ on InAs, the insulator's conduction edge over the channel's valence edge is 0.26 eV above one group's measured value, and the barrier for holes is 0.80 eV above what follows from that group's gap of the insulator. This design may miss by another amount.", "percent_of_stacks_with_a_gap": 100.0, "channel_gap_ev": 0.236, "values": {"electron_barrier_ev": 3.629, "hole_barrier_ev": 2.777, "insulator_gap_ev": 6.642, "density_g_cm3": 6.537, "optical_permittivity": 3.517}, "standard_errors_of_sampling": {"electron_barrier_ev": 0.082, "hole_barrier_ev": 0.088, "insulator_gap_ev": 0.091, "density_g_cm3": 0.043, "optical_permittivity": 0.029}, "standard_deviation_between_stacks_ev": 0.221, "with_the_glass_edges_from": {"r2scan": {"electron_barrier_ev": 2.977, "hole_barrier_ev": 1.529}, "hse06": {"electron_barrier_ev": 3.285, "hole_barrier_ev": 2.295}, "dielectric_dependent_pbe0_at_rest": {"electron_barrier_ev": 3.735, "hole_barrier_ev": 2.906}}, "partly_crystallised_but_counted_with_the_rest": {"stacks": "0 of 10", "cells_of_the_glass": "0 of 6"}, "definitions": "The barrier for holes is the channel's valence edge less the insulator's, and that for electrons is the insulator's conduction edge less the channel's. By our own rule, the glass's valence edge passes over one filled level for every 20 anions, which in oxides usually puts it 0.2 to 0.7 eV under the highest, and with nitrogen can put it further. Its conduction edge passes over up to as many empty levels that are spread over fewer than ten atoms.", "run_times": ["r²SCAN and HSE06 on the channel's crystal in our DFT code (8 atoms): 52 s on 16 vCPUs (AMD EPYC).", "melt, quench and vibrations of the glass with PET-MAD, 6 runs (110 atoms): 1,183 to 3,055 s each on 4 vCPUs (AMD EPYC, Intel Xeon).", "r²SCAN relaxation of the glass in our DFT code, 6 runs (110 atoms): 103 to 421 s each on 16 vCPUs (AMD EPYC, Intel Xeon).", "levels of the glass in our DFT code, once with HSE06 and twice with dielectric-dependent PBE0, 6 runs (110 atoms): 289 to 497 s each on 16 vCPUs (AMD EPYC).", "melt and quench of the insulator on the channel with PET-MAD, 10 runs (265 atoms): 637 to 1,677 s each on 16 vCPUs (AMD EPYC, Intel Xeon).", "r²SCAN relaxation of the stack in our DFT code, 10 runs (265 atoms): 443 to 1,024 s each on 16 vCPUs (AMD EPYC, Intel Xeon)."]}